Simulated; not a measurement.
{"formula": "Ca2CuZn7", "space_group": "P-4m2", "property": "optical response and colour of a metal", "method": {"name": "r²SCAN", "program": "dft", "known_error": "In our tests on 21 metals, its reflectance near 633 nm missed the measured one by 4 percentage points in the median, but by 19 to 28 in copper, TiN and AuAl₂, and in an earlier test by 38 in VN."}, "notes": ["The spectrum is that of independent particles, without local fields or spin–orbit coupling. The free electrons' damping isn't calculated, but taken as 0.1 eV. The transitions between bands are smeared by 0.1 eV, and their lifetimes, which would smooth peaks and dips, are left out.", "A reflectance is a flat surface's at normal incidence, and the colour is that of its mirror reflection in daylight. They and ε are means over polarisations. The film is free-standing and has that mean ε, and the sunlight is AM1.5G. The sphere is far smaller than the wavelength, and a value for a range is a mean over photon energy.", "The lowest plasmon is taken as the first energy at which ε₁ rises through zero with an ε₂ under 2, or under 5 if that zero is sharp. The strongest peak of energy loss can lie far higher. Over 8 eV ε₁ often grazes zero, so the plasmon can be many eV wide, and another zero could have counted. Its energy hasn't been tested against measurement."], "values": {"unscreened_plasma_energy_of_free_electrons_eV": 6.75, "least_unscreened_plasma_energy_over_polarisations_eV": 5.71, "polarisation_of_plasmon_and_onset": "across c", "lowest_plasmon_eV": 11.11, "interband_onset_eV": null, "reflectance_percent": {"450 nm": 71, "550 nm": 83, "633 nm": 84, "650 nm": 84}, "permittivity_at_633_nm": {"ε1": -21, "ε2": 9.2}, "interband_ε2": {"0.5 eV": 78, "0.75 eV": 43, "1 eV": 22, "1.25 eV": 16, "1.5 eV": 18, "2 eV": 7.9, "3 eV": 4.1, "5 eV": 4.7}, "plasmonic_quality_−ε1/ε2_at_633_nm": 2.2, "colour_CIELAB": {"L*": 93, "a*": -2, "b*": 9, "C*": 9}, "sunlight_absorbed_by_an_opaque_piece_percent": 19, "daylight_through_a_10_nm_film_percent": 38, "width_of_hyperbolic_range_eV": 0.0, "absorption_of_a_small_sphere_in_water_um2_per_um3": {"400 to 700 nm": 28, "700 to 1350 nm": 2.5}, "mean_interband_ε2_from_800_to_2500_nm": 31}, "structure": {"cell": {"a": 4.088, "c": 10.87}, "sites": [["Ca", "2g", 0, 0.5, 0.2477], ["Cu", "1a", 0, 0, 0], ["Zn", "1b", 0.5, 0.5, 0], ["Zn", "1c", 0.5, 0.5, 0.5], ["Zn", "1d", 0, 0, 0.5], ["Zn", "2g", 0, 0.5, 0.6389], ["Zn", "2g", 0, 0.5, 0.8685]], "relaxed_in": "r²SCAN", "starting_structure": "a calculated one from the Alexandria database"}, "ground_state": {"method": "r²SCAN", "program": "dft", "energy_above_hull_meV_per_atom": 49, "magnetic_order": "none"}, "notes_on_the_results": {"notes": ["The free electrons' plasma energy is 6.75 eV (7.2 across c and 5.7 along c). The plasmon is given for light polarised across c, where the crystal conducts best. With the transitions between bands, the lowest plasmon lies at 11.11 eV, where that polarisation's ε₁ rises through zero and ε₂, with the free electrons' part, is 0.71.", "Up to 8 eV, the mean ε₂ of the transitions between bands has a local peak of 6.9 at 4.2 eV. For light polarised across c, the ε₂ of the transitions between bands is already over 1 at 0.3 eV, the lowest energy that is looked at, so no onset is given. A clear window, in which it stays under 1 just above the plasmon, is looked for only where the plasmon lies under 5 eV.", "Between 0.5 and 5 eV, a small sphere of it in water absorbs with its most prominent peak at 2.96 eV, where its cross-section for each volume is 74 μm² per μm³ and ε is −3.0 + 3.5i for the polarisation that absorbs most. By 5 eV that cross-section has risen further, to 114. The sphere's plasmon needs ε₁ near −3.5 and a small ε₂.", "From 3.76 eV to 3.82 eV, ε₁ is negative for one polarisation and positive for another. But to count as hyperbolic it has to be larger in size than ε₂ in both, and no such range is 0.05 eV wide. Within that stretch it comes nearest at 3.80 eV, where ε is −3.1 + 5.8i across c and 0.07 + 7.8i along c."]}, "run_times": {"this_property": ["r²SCAN single point with independent-particle optics (10 atoms, 324 k-points, 162-point k-mesh for the optics, 130 bands, k·p interpolation between the k-points): 1.8 min on 4 vCPUs (AMD EPYC)."]}}